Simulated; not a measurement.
{"formula": "Sr2CuF8", "space_group": "C2/m", "property": "magnetic ground state among collinear orders", "method": {"name": "r²SCAN", "program": "dft", "known_error": "On oxides and halides that come out as metals without a U in our tests, it told rightly whether a magnet has a net moment or is an antiferromagnet in 25 of 44, and gave moments to 32 of 38 that have no magnetic order. Its competing phases and elements may have used any of our builds. Put on one zero, their energies agreed within 0.13 meV per atom in nine of ten, but about one magnetic run in fifty ended in another state."}, "notes": ["The moments are spins alone, and a site's is that within a sphere whose radius is about 0.4 of its atom's shortest bond.", "A label such as F2 counts that element's sites, in the structure's order.", "Without a U, r²SCAN can turn an insulating oxide or halide with moments into a metal.", "r²SCAN can give a metal moments that are too large, or that the real one lacks, and can choose the wrong order."], "caution": "Some of these results are doubtful; see the notes after them.", "structure": {"cell": {"a": 13.956, "b": 4.323, "c": 9.891, "beta": 110.67}, "sites": [["Sr", "4i", 0.1605, 0, 0.0772], ["Sr", "4i", 0.1737, 0, 0.5925], ["Cu", "4i", 0.4932, 0, 0.7538], ["F", "4i", 0.0005, 0, 0.4022], ["F", "4i", 0.0059, 0, 0.1657], ["F", "4i", 0.2294, 0, 0.3622], ["F", "4i", 0.2291, 0, 0.874], ["F", "4i", 0.3849, 0, 0.8084], ["F", "4i", 0.3984, 0, 0.3007], ["F", "4i", 0.3998, 0, 0.5771], ["F", "4i", 0.4169, 0, 0.0676]], "relaxed_in": "r²SCAN", "starting_structure": "a calculated one from the Alexandria database"}, "values": {"magnetic_order": "ferromagnetic", "kind_of_order_is_decided_in_this_method": false, "net_moment_μB_per_formula_unit": 1.0, "magnetisation_T": 0.083, "site_moments_μB": {"Cu": 0.24, "F2": 0.25, "F1": 0.47}, "spin_polarisation_at_fermi_level_percent": -100, "whole_band_gap_of_the_insulating_spin_eV": 1.27, "list_of_orders_from_another_structure_or_filling": [{"order": "parallel spins", "energy_meV_per_magnetic_atom": 0}, {"order": "spins opposed in none of the F–F pairs at 2.32 Å, none at 2.53 Å, none of the Cu–Cu pairs at 4.39 Å and all of the Cu–F pairs at 6.66 Å", "energy_meV_per_magnetic_atom": 0.1}, {"order": "spins opposed in none of the F–F pairs at 2.32 Å, half at 2.53 Å, none of the Cu–Cu pairs at 4.39 Å and 1/4 of the Cu–F pairs at 6.66 Å", "energy_meV_per_magnetic_atom": 59}, {"order": "spins opposed in all of the F–F pairs at 2.32 Å and none at 2.53 Å (0.1 μB on Cu)", "energy_meV_per_magnetic_atom": 168}]}, "ground_state": {"method": "r²SCAN", "program": "dft", "energy_above_hull_meV_per_atom": 70}, "notes_on_the_results": {"notes": ["By their coarse meshes of k-points, the list's energies can be several meV off.", "The runs in the list of orders had another structure, spin state or filling of the orbitals than the ground state, so their energies don't measure the coupling of its spins.", "The polarisation is averaged over about 0.1 eV, and is negative since it favours the minority spin.", "The crystal's relaxation began in space group Immm with 11 atoms in the primitive cell, and didn't keep that symmetry.", "The magnetic order is undecided, since the lowest states are too close to rank with confidence. One of them has opposed spins and no net moment, and the values are for another.", "This is the lowest state found from seven collinear starts. The list's distances and energies, per Cu, are from rougher runs with fewer k-points, on the structure to which parallel spins first relaxed. With the two compared states relaxed and with the full k-points, the best other state (spins opposed in none of the F–F pairs at 2.32 Å, half at 2.53 Å, none of Cu–Cu at 4.39 Å and 1/4 of Cu–F at 6.66 Å) lies 0.2 meV per Cu higher. The best other state turns over less often than the simplest orders do, as with two layers up and two down, or unevenly, as with one spin in four. Against parallel spins, the lowest of the simplest lies at +161 meV per Cu in the rougher runs. The list leaves out further states, from +161 up.", "Parallel spins gain 174 meV per Cu by a distortion that changes the crystal's symmetry, to which an opposed order led, and the comparison allows for that.", "The ground state's Fermi level lies about 0.3 eV below a gap of about 0.5 eV, with 1 hole between them for every 22 atoms. It is a half-metal, with its gap in the majority spin."]}}